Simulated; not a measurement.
{"formula": "Ba4SrPa3O12", "space_group": "Im-3m", "property": "Bader charges", "method": {"name": "r²SCAN, with Bader's analysis of the density", "program": "our DFT code", "known_error": "In our tests on over 100 crystals, our DFT code's and VASP's mean charges of an element differed by 0.01 e in the median, and by about 0.3 e at most, in perchlorates, where our DFT code's match a calculation with all the electrons."}, "notes": ["A Bader charge is not an oxidation state: in a salt it's usually smaller, and in an alloy it also counts how the atoms share the space.", "Our own script averages the atoms' charges, and gives any maximum of the density on a bond between two like atoms of a non-metal or metalloid to those atoms.", "Electrons between the atoms, as in an electride, count as an atom's unless the density has a maximum there.", "The values leave out spin–orbit coupling.", "The remaining notes are on the crystal's structure and ground state.", "Few compounds of Pa have been made, so a missing competing phase is likelier than usual.", "r²SCAN can give a metal moments that are too large, or that the real one lacks, and can choose the wrong order."], "caution": "The crystal's structure or ground state is in some doubt; see the notes after the results.", "structure": {"cell": {"a": 8.972}, "sites": [["Ba", "8c", 0.25, 0.25, 0.25], ["Sr", "2a", 0, 0, 0], ["Pa", "6b", 0, 0.5, 0.5], ["O", "12d", 0.25, 0, 0.5], ["O", "12e", 0.2669, 0, 0]], "relaxed_in": "r²SCAN", "starting_structure": "a calculated one from the Alexandria database"}, "values": {"mean_charges_e": {"Ba": 1.6, "Sr": 1.58, "Pa": 2.79, "O": -1.36}, "mean_basin_volumes_Å3": {"Ba": 26.3, "Sr": 15.2, "Pa": 15.7, "O": 16.1}}, "ground_state": {"method": "r²SCAN", "program": "our DFT code", "energy_above_hull_meV_per_atom": 44, "magnetic_order": "ferrimagnetic", "kind_of_order_is_decided_in_this_method": false}, "notes_on_the_results": {"notes": ["The remaining notes are on the crystal's structure and ground state.", "The magnetic order is undecided, since the lowest states are too close to rank with confidence.", "The ground state's Fermi level lies less than 0.1 eV above a gap of about 3.5 eV, with 1 electron between them for every 20 atoms. A functional without exact exchange, or a high symmetry, can spread out a carrier that the real crystal traps. r²SCAN puts the filled 5f levels of protactinium too high and the empty ones too low, which can close a gap, and then makes its magnetic order unreliable. Such salts are usually insulators, so the real crystal may well have a gap."]}, "run_times": {"this_property": ["Our DFT code, r²SCAN single point with Bader charges (20 atoms, 7×7×7 k-mesh, spin-polarised): 1.9 min on 16 vCPUs (Intel Xeon)."]}}